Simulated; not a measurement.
{"formula": "YSc3Se4", "space_group": "Cmmm", "property": "electric field gradients and quadrupole couplings", "method": {"name": "r²SCAN", "program": "dft", "known_error": "In our tests on 74 crystals, 83 quadrupole couplings of various elements lay typically 10% from the measured ones, and within 25% four times in five, though small ones can be far off."}, "notes": ["The gradients are for atoms at rest. Vzz is the tensor's principal value of largest size. A coupling is the size of eQVzz/h, for the isotope's tabulated quadrupole moment Q (Stone, IAEA, INDC(NDS)-0833, 2021). A site's number counts its element's sites in the structure's order."], "caution": "Some of these results are doubtful; see the notes after them.", "values": {"sites": {"Y": {"Vzz_1e21_V_per_m2": 0.13, "asymmetry": 0.09}, "Sc1": {"Vzz_1e21_V_per_m2": 0.04}, "Sc2": {"Vzz_1e21_V_per_m2": -0.07, "asymmetry": 0.67, "Vzz_axis": "along b (towards a neighbouring Se)", "isotope": "45Sc", "quadrupole_coupling_size_MHz": 0.387, "highest_NQR_line_MHz": 0.079}, "Se1": {"Vzz_1e21_V_per_m2": 2.3, "asymmetry": 0.03}, "Se2": {"Vzz_1e21_V_per_m2": -2.5, "asymmetry": 0.03}}}, "structure": {"cell": {"a": 7.842, "b": 11.08, "c": 3.918}, "sites": [["Y", "2a", 0, 0, 0], ["Sc", "2b", 0.5, 0, 0], ["Sc", "4f", 0.25, 0.25, 0.5], ["Se", "4h", 0.2606, 0, 0.5], ["Se", "4i", 0, 0.2553, 0]], "relaxed_in": "r²SCAN", "starting_structure": "a calculated one from the Alexandria database"}, "ground_state": {"method": "r²SCAN", "program": "dft", "energy_above_hull_meV_per_atom": 37, "magnetic_order": "none"}, "notes_on_the_results": {"notes": ["At Sc2, a coarser mesh of k-points changes the gradient by 26%.", "At Y, Se1 and Se2, a coarser mesh of k-points may change the gradient by up to a quarter, or by 0.04 × 10²¹ V/m² where it is small.", "At Sc1 the asymmetry comes out as 0.55, with Vzz along a, and 45Sc's coupling and highest NQR line as 0.192 and 0.04 MHz. Only Vzz is given as a value, and it shows only that the gradient is near zero, since in a metal so small a one may be mostly the k-mesh's noise."]}, "run_times": {"this_property": ["r²SCAN single point with electric field gradients, 2 runs (8 atoms): 13 s (1,024 k-points) and 22 s (2,448 k-points) on 16 vCPUs (AMD EPYC)."]}}